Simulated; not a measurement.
{"formula": "Er2CdS4", "space_group": "Fd-3m", "property": "relaxed structure and ground state", "method": {"name": "r²SCANh", "program": "our DFT code", "in_general": "The crystal is relaxed with density functional theory in our DFT code, a plane-wave PAW code, using r²SCANh, a hybrid of r²SCAN with a tenth of exact exchange, with spin. DFT starts from a learned potential's guess (PET-MAD or PET-OMat) where that lies near the starting structure, and from the starting structure too where the guess goes far. A few collinear magnetic orders are tried wherever a moment survives, and the relaxation keeps the starting symmetry unless such an order lowers it. All this is at 0 K, for perfectly ordered crystals, without zero-point energy, spin–orbit coupling, a Hubbard U or long-range dispersion forces. Here r²SCAN relaxes each crystal first and searches its magnetic orders. r²SCANh then relaxes it again on a coarser k-mesh, and its energy is corrected to the usual mesh by the change that r²SCAN shows between the two. That leaves an error of about 2 meV per atom in an insulator, and up to 20 in a metal. Where both functionals give a crystal no moments and a gap of over 0.15 eV, and r²SCAN shows that the coarser mesh displaces its structure, that is corrected in the same way.", "caveats": ["Holding 4f in the core can leave false steps in formation energy against La and Lu, which keep it in the valence. We haven't measured them in r²SCANh. A frozen 4f shell overstates the lanthanides' contraction. In our r²SCAN tests against measured cells, insulators' volumes were typically 2% too large with Pr or Nd and 1 to 2% too small with Dy to Tm, against 0.5% too large with Y, La or Lu.", "Our PAW files hold the 4f electrons of Er in the core, as those of a trivalent ion, so its 4f moments and levels are left out unless a method treats that shell by name."]}, "notes": ["Er is calculated as trivalent, with its 4f electrons held in the core, so their moment and levels are left out. Its PAW file is pslibrary's, regenerated by Quantum ESPRESSO 7.5's atomic code with an added f projector that was set by agreement with VASP.", "Holding 4f in the core can leave false steps in formation energy against La and Lu, which keep it in the valence. We haven't measured them in r²SCANh. A frozen 4f shell overstates the lanthanides' contraction. In our r²SCAN tests against measured cells, insulators' volumes were typically 2% too large with Pr or Nd and 1 to 2% too small with Dy to Tm, against 0.5% too large with Y, La or Lu."], "values": {"volume_Å3_per_atom": 24.72, "density_g_per_cm3": 5.52, "band_gap_eV": 2.16, "least_direct_gap_eV": 2.16, "magnetic_order_without_4f_moments": "none"}, "structure": {"origin_choice": 2, "cell": {"a": 11.144}, "sites": [["Er", "16c", 0, 0, 0], ["Cd", "8b", 0.375, 0.375, 0.375], ["S", "32e", 0.2425, 0.2425, 0.2425]], "relaxed_in": "r²SCANh", "starting_structure": "a measured one from the Crystallography Open Database", "before_relaxation": {"space_group": "Fd-3m", "origin_choice": 2, "cell": {"a": 11.1}, "sites": [["Er", "16c", 0, 0, 0], ["Cd", "8b", 0.375, 0.375, 0.375], ["S", "32e", 0.2409, 0.2409, 0.2409]]}}, "measured": ["Measured at an unlisted temperature: a = 11.100 Å (Tomas et al., Materials Research Bulletin 13, 857, 1978; COD 1525393). The relaxed volume is 1.2% larger. In the measured cell, the relaxed fractional coordinates put every atom within 0.04 Å of its measured place."], "notes_on_the_results": {"notes": ["Relaxed Er₂CdS₄: space group Fd-3m, 14 atoms in the primitive cell, 24.72 Å³ per atom, 5.52 g/cm³", "Neighbours: Er has 6 S at 2.70 Å [ErS₆ octahedron, angles 86 to 94°]. Cd has 4 S at 2.56 Å [CdS₄ tetrahedron]. S has 1 Cd at 2.56 Å and 3 Er at 2.70 Å. The shortest Er–Er distance is 3.94 Å.", "Formation energy: −2.016 eV per atom, from hcp Er (space group P6_3/mmc), hcp Cd (space group P6_3/mmc) and orthorhombic S₈ (space group Fddd).", "Magnetism: no moments. Er's 4f moment is left out, since its 4f electrons are held in the core.", "r²SCAN had relaxed the crystal to 24.78 Å³ per atom.", "Band gap (r²SCANh): 2.16 eV, direct, at Γ. On this structure r²SCAN's gap is 1.57 eV, and direct."]}, "run_times": {"this_calculation": ["Our DFT code, r²SCAN single point, 4 runs (14 atoms): from 12 s (5×5×5 k-mesh) to 27 s (3×3×3 k-mesh, spin-polarised) on 4 vCPUs (Intel Xeon), summing to 75 s.", "Our DFT code, r²SCAN relaxation (14 atoms, 3×3×3 k-mesh, 5 steps): 19 s on 4 vCPUs (Intel Xeon).", "Our DFT code, r²SCANh relaxation (14 atoms, 16 k-points, 4 steps): 87 s on 16 vCPUs (Intel Xeon).", "Our DFT code, r²SCAN single point with band energies, 2 runs (14 atoms, 3×3×3 k-mesh): 9 s (bands at 2 k-points) and 16 s (bands at 20 k-points) on 4 vCPUs (Intel Xeon).", "Our DFT code, r²SCANh single point (14 atoms, 3×3×3 k-mesh): 31 s on 16 vCPUs (Intel Xeon).", "Together these used 39 vCPU-minutes."]}}